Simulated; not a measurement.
{"property": "capture of carriers at a defect's level", "host": "α-quartz SiO₂", "formula": "SiO2", "space_group": "P3_221", "defect": "As on a site of Si next to As on a site of Si", "symbol": "As_Si–As_Si", "level": "(0/-1)", "method": "Every value is calculated by DFT, and not measured, in our plane-wave PAW DFT code. Each is under its method's name: the screened hybrid HSE06; DD-r²SCAN, which is r²SCAN with a share of 1/ε∞ = 0.417 of unscreened exact exchange; the middle-range hybrid HISS; or plain r²SCAN, whose gap is too narrow. The cell has 144 sites, on r²SCAN's lattice, with one mean-value k-point and smooth cutoffs centred on 510 eV (HSE06 and HISS) and 540 eV (DD-r²SCAN and r²SCAN). Each charge's start came from a search of many sites, shapes and spins in r²SCAN and HSE06, on an earlier build. HSE06 relaxed those starts. To find two states that a downhill path joins, one charge's structure is then given the other charge and relaxed. Each method relaxed both states at those spins, and followed each along the line through the minima, with closed shells kept unpolarised. Lower electronic states were searched for at both minima's structures, and not at the other points. The points take a looser SCF tolerance than the default, which moved a test's energy by under 0.2 meV. Where the carrier leaves its orbital on the defect, the difference of the two curves is extended as a straight line. Levels have Kumagai and Oba's correction (Phys. Rev. B 89, 195205), and count from that method's own band edges. The ions beyond the cell are added, as a second vibration that a point charge displaces, to the relaxation energies, Huang–Rhys factors, light, barriers and cross-sections. Cross-sections follow Alkauskas, Yan and Van de Walle (Phys. Rev. B 90, 075202), on each method's anharmonic curves. All take HSE06's electron–phonon coupling with the bands within 26 meV of the edge, uncorrected for the cell's charge, and a point charge's Sommerfeld factor at HSE06's harmonic mean mass. That analysis is by our own code. There is no spin–orbit coupling, dispersion term, vibrational entropy or narrowing of the gap by vibrations.", "lab_check": {"result": "This kind missed most of the marks that were set before it was compared with measurements. Only its levels passed. The figures are HSE06's, mostly for Si, Ge and GaN, and no gate oxide or silicon nitride was checked.", "levels": "Passed in HSE06 and DD-r²SCAN, and missed in the other two. 55 of 57 were found, and missed by 0.13 eV on average (10% of the gap), and by up to 0.67. DD-r²SCAN's missed by 0.13, HISS's by 0.18 and r²SCAN's by 0.28. Differences within a host missed by 0.14 eV, which is 90% of their mean size, though those over 0.2 eV had the right sign in 93% of pairs. The only three in oxides (Ga₂O₃ and ZnO) were all about 0.4 eV too shallow (34 to 71% of their depth). HSE06's gaps of GaN and AlN are 8% too narrow, and the other hybrids' 5 to 16% too wide. Oxides' gaps may be further off.", "relaxation_energies": "Missed. 20 were too large by 0.17 eV on average (53% of the measured mean), as an offset and not a factor, and the other hybrids' were larger still. In GaN about 0.07 eV of that comes from how the measured ones are defined. Changes within a host were good to 28%, and those over 0.1 eV had the right sign in 96% of pairs. Ten phonon energies were 37% too low, largely as they leave out the ions beyond the cell.", "light": "Missed. All 16 energies were too low, by 0.45 eV on average (17%; DD-r²SCAN's missed by 12% and HISS's by 11%) and by up to 1.3 in ZnO, though changes over 0.2 eV within a host all had the right sign. Ten widths in GaN were within 11% on average, but their order was unreliable.", "cross_sections": "Missed badly. 30 of 44 got a value. The 16 that release under three times their relaxation energy were off by a median factor of 10, and by up to 10⁵. The other 14 were off by a median factor of about 6,000, and by up to 10¹⁰ or more, nearly all too low, as were all 7 at attractive centres.", "barriers": "Missed. The cross-sections' own had a value for only 11, which missed by 0.02 eV on average, or as much as their size. Of the 16 classical barriers on the curves, 8 were under 0.1 eV, and the rest were 0.12 to 2.3 eV. So a high barrier or a small cross-section here doesn't show that the real capture is slow."}, "known_error": "A random sample, of 69 levels of 25 defects, was repeated in HSE06 in a cell about twice as large, at one k-point. In gaps over 2 eV the levels moved by 0.3% of the gap on average, the relaxation energies by 1.5% of their mean and the barriers by 5% of theirs. In narrower gaps those were 1.3%, 7% and 27%, the last mostly in a few cases. Cross-sections typically moved under twofold, but at worst by over 10⁵ (in Ge). By the later, fuller set of those repeats, about one in nine distances between the minima, and one in seven Huang–Rhys factors, moved by 10% or more. Searching 26 crossings in all coordinates changed their barriers by about 20% of their mean, and lowered 5 by over 0.1 eV. In a small cell, VASP's HSE06 repeated 172 sums of the two relaxation energies to 0.3% of their mean in the wider gaps, and to 0.5% in the narrower. In one more it ended in another electronic state, and was 55% higher. A barrier that rests on an extended curve is rough. Searching 61 defects again, with three times the random moves, found a lower state at 7 of their 183 stable charges (4%).", "definitions": "Q is the mass-weighted distance along the straight line from the higher charge's minimum (x = 0) to the lower's (x = 1). A charge's relaxation energy is its energy at the other's structure above its own minimum. Its phonon energy is from the cell's curvature along Q about that minimum, and its Huang–Rhys factor counts the phonons in its relaxation. A barrier on the curves is the least classical energy at which the two states meet, with the carrier at its band's edge. Tunnelling or a crossing off the line can make a real activation energy far lower, and a repulsive centre's field adds to it. Marcus's is (released − λ)²/4λ, for the mean relaxation energy λ, where the two are within twofold. A capture is inverted if it releases more than the final charge's relaxation energy. Light's energies are vertical ones, between the level and that band's edge. They're given where they lie in the gap and both charges keep the carrier on the defect, and don't show that it glows. A width is at half height, for a Gaussian. It takes one vibration along the line for all those in the cell, and so is narrower than they would give wherever soft and stiff ones both take part. A cross-section is for direct capture by many phonons alone, into one final structure, and is the coefficient over √(3kT/m), with the density-of-states mass. It leaves out capture through excited or hydrogen-like states, other vibrations, Auger capture and light, so a real one can be far larger. The carrier is taken to be in its band, though many oxides trap holes by themselves. A host's atom between the sites, with an empty site beside it, has sometimes just swung aside by about 1 Å, with its bonds whole. A small v is a vacancy.", "notes_with_values_in_HSE06_unless_they_name_another_method": ["Some of these results are doubtful; see the notes after them."], "band_gap_eV": {"HSE06": 7.82, "DD-r²SCAN": 10.58, "HISS": 8.97, "r²SCAN": 6.61}, "level_above_valence_band_eV": {"HSE06": 5.87, "DD-r²SCAN": 7.85, "HISS": 6.8, "r²SCAN": 4.85}, "distance_between_the_minima_u½Å": {"HSE06": 8.61, "DD-r²SCAN": 10.0, "HISS": 9.12, "r²SCAN": 8.3}, "longest_move_of_an_atom_Å": {"HSE06": 0.9, "DD-r²SCAN": 1.04, "HISS": 0.95, "r²SCAN": 0.88}, "part_of_each_relaxation_energy_from_ions_beyond_the_cell_eV": 0.33, "states": [{"charge": 0, "net_spin_μB": 0, "structure_in_HSE06": "One O lies between the sites, with 2 As at 1.60 to 2.60 Å, 9 O at 2.68 to 3.29 Å and 1 Si at 2.95 Å. One As lies on a 4-fold site of Si, with 4 O at 1.60 to 1.71 Å. One As lies on a 4-fold site of Si, with 3 O at 1.77 to 1.78 Å. A 2-fold site of O is empty, 1.01 Å from the O, 1.75 Å from the As and 1.68 Å from the As. Only an atom's twelve nearest neighbours are counted, and others may be as near as the last.", "relaxation_energy_eV": {"HSE06": 2.82, "DD-r²SCAN": 3.29, "HISS": 3.14, "r²SCAN": 2.63}, "phonon_energy_meV": {"HSE06": 21, "DD-r²SCAN": 21, "HISS": 21, "r²SCAN": 21}, "Huang_Rhys_factor": {"HSE06": 120.0, "DD-r²SCAN": 150.0, "HISS": 140.0, "r²SCAN": 110.0}}, {"charge": -1, "net_spin_μB": 1, "structure_in_HSE06": "One O lies between the sites, with 1 As at 1.76 Å, 1 Si at 1.89 Å and 2 O at 2.40 to 2.43 Å. One As lies 0.52 Å from a 4-fold site of Si, with 4 O at 1.74 to 1.96 Å. One As lies on a 4-fold site of Si, with 3 O at 1.76 to 1.78 Å. A 2-fold site of O is empty, 1.35 Å from the O, 1.26 Å from the As and 1.65 Å from the As.", "relaxation_is_a_rough_one_from_an_extended_curve_in": "HSE06, DD-r²SCAN, HISS and r²SCAN", "relaxation_energy_eV": {"HSE06": 2.56, "DD-r²SCAN": 3.04, "HISS": 2.95, "r²SCAN": 2.62}, "phonon_energy_meV": {"HSE06": 26, "DD-r²SCAN": 27, "HISS": 27, "r²SCAN": 26}, "Huang_Rhys_factor": {"HSE06": 87.0, "DD-r²SCAN": 100.0, "HISS": 98.0, "r²SCAN": 92.0}}], "electron_capture": {"reaction": "As_Si–As_Si(0) + e⁻ → As_Si–As_Si(-1)", "centre": "neutral", "energy_released_eV": {"HSE06": 1.95, "DD-r²SCAN": 2.73, "HISS": 2.18, "r²SCAN": 1.76}, "barrier_rests_on_an_extended_curve_in": "DD-r²SCAN and r²SCAN", "barrier_on_the_curves_eV": {"DD-r²SCAN": 0.03}, "Marcus's_barrier_eV": {"HSE06": 0.05, "DD-r²SCAN": 0.01, "HISS": 0.06, "r²SCAN": 0.07}, "absorbed_light_that_frees_the_carrier_eV": {"HSE06": 4.77, "DD-r²SCAN": 6.02, "HISS": 5.32, "r²SCAN": 4.4}, "direct_multiphonon_cross_section_at_300_K_cm²": {"HSE06": 5.4e-15, "HISS": 1.1e-15, "r²SCAN": 1.4e-15}, "its_range_among_the_hybrids_in_decades": 0.7, "in_HSE06": {"coupling_eV_per_u½Å": 0.03, "coupling_taken_at": "As_Si–As_Si(-1)", "Sommerfeld_factor_at_300_K": 1.0, "coefficient_at_300_K_cm³_per_s": 9e-08, "cross_section_cm²": {"150 K": 2.7e-15, "450 K": 7.5e-15}, "its_activation_energy_near_300_K_eV": 0.02}}, "hole_capture": {"reaction": "As_Si–As_Si(-1) + h⁺ → As_Si–As_Si(0)", "centre": "attractive", "energy_released_eV": {"HSE06": 5.87, "DD-r²SCAN": 7.85, "HISS": 6.8, "r²SCAN": 4.85}, "barrier_on_the_curves_eV": {"HSE06": "over 2.5", "DD-r²SCAN": "over 2.5", "HISS": "over 2.5"}, "Marcus's_barrier_eV": {"HSE06": 0.94, "DD-r²SCAN": 1.73, "HISS": 1.16, "r²SCAN": 0.47}, "emitted_light_eV": {"HSE06": 3.05, "DD-r²SCAN": 4.56, "HISS": 3.65, "r²SCAN": 2.21}, "its_width_at_0_K_eV": {"HSE06": 0.56, "DD-r²SCAN": 0.57, "HISS": 0.57, "r²SCAN": 0.54}, "doubts_on_the_cross_section": "An attractive centre often captures much faster through its hydrogen-like states.", "direct_multiphonon_cross_section_at_300_K_cm²": {"HSE06": "under 1e-24", "HISS": "under 1e-24", "r²SCAN": 1.6e-23}, "in_HSE06": {"coupling_eV_per_u½Å": 0.014, "coupling_taken_at": "As_Si–As_Si(-1)", "Sommerfeld_factor_at_300_K": 63.0}}, "agreement_between_methods": {"the_level_lies": {"in the gap's upper half": "HSE06, DD-r²SCAN, HISS and r²SCAN"}, "the_lower_barrier_on_the_curves_is": {"the electron's": "HSE06, DD-r²SCAN, HISS and r²SCAN"}, "the_electron's_capture_is": {"not inverted": "HSE06, DD-r²SCAN, HISS and r²SCAN"}, "the_hole's_capture_is": {"inverted": "HSE06, DD-r²SCAN, HISS and r²SCAN"}, "range_of_λ_among_the_hybrids_as_percent_of_its_mean": 16}, "atoms_in_HSE06": {"orbital_that_takes_the_carrier": "By Löwdin's projections at x = 0.5 and one k-point, which can make like atoms differ, it has 41% on As1 (mostly s), 18% on O1 (mostly p) and 15% on O4 (mostly p), and 1% on the half of the atoms that is furthest from the defect.", "bonds_and_near_distances_that_change_most_Å_from_0_to_-1": ["Si1–O1 2.955 → 1.886", "O4–As1 1.713 → 1.958", "O1–As1 1.605 → 1.764", "O9–Si1 1.612 → 1.727", "O3–As1 1.708 → 1.769", "Si2–O4 1.650 → 1.594"], "columns": "atom | place at x = 0, in Å from the defect's middle | move to x = 1, in Å | moments at x = 0 and 1, in μB | Bader charges likewise", "nearest_atoms": ["O1 | 0.00 -0.82 0.50 | 0.75 0.14 0.47 | 0.00 0.16 | -1.15 -1.33", "As1 | -1.34 0.02 0.75 | 0.48 -0.09 -0.10 | 0.00 0.36 | 2.96 2.35", "As2 | 1.12 0.79 -1.21 | 0.00 -0.04 0.03 | 0.00 0.07 | 1.96 1.97", "O2 | -2.54 -1.00 1.33 | 0.67 -0.34 -0.06 | 0.00 0.03 | -1.47 -1.48", "O3 | -1.27 1.33 1.84 | 0.20 -0.17 0.06 | 0.00 0.03 | -1.45 -1.47", "O4 | -2.16 0.72 -0.59 | -0.08 0.09 0.15 | 0.00 0.19 | -1.44 -1.46", "O5 | 2.83 0.87 -0.76 | -0.01 -0.07 0.00 | 0.00 0.03 | -1.47 -1.46", "O6 | 1.25 -0.54 -2.38 | -0.10 -0.06 0.05 | 0.00 0.00 | -1.49 -1.48", "O7 | 1.15 2.10 -2.40 | -0.04 -0.05 0.02 | 0.00 0.02 | -1.47 -1.47", "Si1 | 2.17 -1.71 2.31 | -0.28 0.13 -0.12 | 0.00 0.02 | 3.35 3.35", "Si2 | -3.67 0.54 -1.24 | 0.03 -0.01 0.10 | 0.00 0.02 | 3.34 3.33", "O8 | -3.92 -0.88 3.48 | 0.24 0.24 -0.40 | 0.00 0.00 | -1.67 -1.68", "O9 | 3.22 -2.28 3.38 | -0.23 -0.03 -0.09 | 0.00 0.00 | -1.68 -1.66"]}, "curves_in_HSE06": {"columns": "x | Q in u½Å | the cell's energy in eV above its own minimum, of As_Si–As_Si(0) | of As_Si–As_Si(-1). Brackets mark a point that the curve leaves out, as one charge's electrons are changing their state there or before it, and a dash one that wasn't obtained.", "points": ["-0.72 | -6.20 | 2.623 | (4.669)", "-0.55 | -4.70 | 1.423 | (3.602)", "-0.37 | -3.20 | 0.622 | (2.876)", "-0.19 | -1.66 | 0.159 | (2.421)", "0.00 | 0.00 | 0.000 | (2.121)", "0.12 | 1.08 | 0.059 | 1.902", "0.25 | 2.15 | 0.228 | 1.592", "0.38 | 3.23 | 0.491 | 1.228", "0.50 | 4.31 | 0.830 | 0.863", "0.62 | 5.38 | 1.220 | 0.533", "0.75 | 6.46 | 1.634 | 0.264", "0.88 | 7.54 | 2.053 | 0.075", "1.00 | 8.61 | 2.490 | 0.000", "1.18 | 10.14 | 3.297 | 0.231", "1.28 | 10.98 | 3.970 | 0.649", "1.38 | 11.87 | 5.000 | 1.454", "1.47 | 12.69 | 6.369 | 2.656"]}, "host_crystal": {"primitive_cell_Å": ["4.9192 0.0000 0.0000", "-2.4596 4.2602 0.0000", "0.0000 0.0000 5.4160"], "supercell_matrix": [[-2, 1, 0], [-2, -3, 0], [2, 1, 2]], "nearest_image_Å": 13, "means_over_directions_in_r²SCAN": {"optical_permittivity": 2.4, "static_permittivity": 4.5, "mean_longitudinal_optical_phonon_meV": 124}, "masses_of_one_band_and_valley_in_HSE06": {"electron": {"density_of_states": 0.49, "harmonic_mean": 0.49}, "hole": {"density_of_states": 4.2, "harmonic_mean": 3.0}}}, "notes_on_the_results": {"notes_with_values_in_HSE06_unless_they_name_another_method": ["This As_Si–As_Si(-1) lies 0.41 eV above the lowest that was found at that charge, and so is metastable. The level between the two charges' lowest states is at 5.46 eV from the valence band's edge.", "As_Si–As_Si(-1) is never the lowest charge (a negative U), by at least 0.33 eV: 0 and -2 are equal at 5.13 eV from the valence band's edge.", "In HSE06 and HISS the bound on the hole's barrier holds only on this straight line. Two parabolas with the mean relaxation energy would cross at under half that height, so a bent path may be far lower.", "In HSE06, DD-r²SCAN, HISS and r²SCAN an atom moves by over 0.6 Å, so one straight vibration describes the change only roughly.", "In DD-r²SCAN an atom ended over 0.25 Å from its start, so the values are for another structure than HSE06's.", "A level that involves a strongly relaxed state can depend on the cell. "]}, "run_times": ["HSE06 relaxation and search for lower electronic states in our DFT code, 4 runs (144 atoms): 19 to 30 s each on one H100.", "HSE06 in our DFT code: both charges' relaxations, the points of both curves, and the searches for lower electronic states (144 atoms): 153 s on one H100.", "HSE06 relaxation of the perfect supercell, and band edges in the primitive cell, in our DFT code (144 atoms): 15 s on one H200.", "HSE06 electron–phonon couplings with the band edges in our DFT code (144 atoms): 106 s on one H100.", "DD-r²SCAN in our DFT code: both charges' relaxations, the points of both curves, and the searches for lower electronic states (144 atoms): 240 s on one H100.", "DD-r²SCAN relaxation of the perfect supercell, and band edges in the primitive cell, in our DFT code (144 atoms): 14 s on one H200.", "HISS in our DFT code: both charges' relaxations, the points of both curves, and the searches for lower electronic states (144 atoms): 201 s on one H100.", "HISS relaxation of the perfect supercell, and band edges in the primitive cell, in our DFT code (144 atoms): 24 s on one H200.", "r²SCAN in our DFT code: both charges' relaxations, the points of both curves, and the searches for lower electronic states (144 atoms): 761 s on 32 vCPUs (AMD EPYC 9755).", "r²SCAN relaxation of the perfect supercell, and band edges in the primitive cell, in our DFT code (144 atoms): 10 s on 32 vCPUs (AMD EPYC)."]}